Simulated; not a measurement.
{"formula": "V3CoRh6", "space_group": "P2_1/m", "property": "electric field gradients and quadrupole couplings", "method": {"name": "r²SCAN", "program": "dft", "known_error": "In our tests on 74 crystals, none a known magnet or with a U, 83 quadrupole couplings lay typically 10% from the measured ones, but small ones can be far off, and in four salts with nearly degenerate d orbitals Fe's Mössbauer splittings were mostly 1.6 to 3 times too large."}, "notes": ["The gradients are for atoms at rest. Vzz is the tensor's principal value of largest size. A coupling is the size of eQVzz/h, for the isotope's tabulated quadrupole moment Q (Stone, IAEA, INDC(NDS)-0833, 2021). A site's number counts its element's sites in the structure's order.", "The gradients are those of the magnetic state, whose order, uneven filling of the orbitals or slight distortion can give a site a gradient or an asymmetry that the structure's symmetry forbids. Where it makes a site's atoms differ, the largest is given. An NQR line leaves out the hyperfine field of that order, which would split it.", "The remaining notes are on the crystal's structure and ground state.", "r²SCAN puts the magnetic metals Cr, Fe and Co too low in energy beside many of their compounds, so one that has been made can seem unstable, most of all where that element is among its competing phases.", "r²SCAN can give a metal moments that are too large, or that the real one lacks, and can choose the wrong order."], "caution": "Some of these results are doubtful; see the notes after them.", "values": {"sites": {"V1": {"Vzz_1e21_V_per_m2": -0.9, "asymmetry": 0.16, "Vzz_axis": "along b", "isotope": "51V", "quadrupole_coupling_size_MHz": 1.13, "highest_NQR_line_MHz": 0.241}, "V2": {"Vzz_1e21_V_per_m2": -0.79, "asymmetry": 0.46, "Vzz_axis": "along b", "isotope": "51V", "quadrupole_coupling_size_MHz": 0.991, "highest_NQR_line_MHz": 0.208}, "V3": {"Vzz_1e21_V_per_m2": 1.1, "asymmetry": 0.56, "Vzz_axis": "at 55° to its shortest bond (to Rh)", "isotope": "51V", "quadrupole_coupling_size_MHz": 1.38, "highest_NQR_line_MHz": 0.286}, "Co": {"Vzz_1e21_V_per_m2": 0.77, "asymmetry": 0.35, "isotope": "59Co", "quadrupole_coupling_size_MHz": 7.84, "highest_NQR_line_MHz": 1.66}, "Rh1": {"Vzz_1e21_V_per_m2": -0.79, "asymmetry": 0.96}, "Rh2": {"Vzz_1e21_V_per_m2": -1.95, "asymmetry": 0.74}, "Rh3": {"Vzz_1e21_V_per_m2": 1.74, "asymmetry": 0.24}, "Rh4": {"Vzz_1e21_V_per_m2": 2.22, "asymmetry": 0.47}, "Rh5": {"Vzz_1e21_V_per_m2": 3.11, "asymmetry": 0.38}, "Rh6": {"Vzz_1e21_V_per_m2": 2.15, "asymmetry": 0.63}}}, "structure": {"cell": {"a": 7.124, "b": 4.253, "c": 9.326, "beta": 109.97}, "sites": [["V", "2e", 0.0897, 0.25, 0.2331], ["V", "2e", 0.2979, 0.25, 0.0257], ["V", "2e", 0.6866, 0.25, 0.6249], ["Co", "2e", 0.9051, 0.25, 0.4359], ["Rh", "2e", 0.0854, 0.25, 0.7229], ["Rh", "2e", 0.2875, 0.25, 0.5276], ["Rh", "2e", 0.4953, 0.25, 0.3284], ["Rh", "2e", 0.4977, 0.25, 0.8352], ["Rh", "2e", 0.7052, 0.25, 0.1358], ["Rh", "2e", 0.8926, 0.25, 0.9276]], "relaxed_in": "r²SCAN", "starting_structure": "a calculated one from the Alexandria database"}, "ground_state": {"method": "r²SCAN", "program": "dft", "energy_above_hull_meV_per_atom": 37, "magnetic_order": "ferrimagnetic"}, "notes_on_the_results": {"notes": ["By Löwdin's projections, V1's d orbitals hold 3.82 electrons, and dxy + dx²−y² − (dxz + dyz)/2 − dz² is −0.04, with z along the axis of Vzz; V2's d orbitals hold 3.81 electrons, and dxy + dx²−y² − (dxz + dyz)/2 − dz² is +0.02, with z along the axis of Vzz; V3's d orbitals hold 3.81 electrons, and dxy + dx²−y² − (dxz + dyz)/2 − dz² is +0.07, with z along the axis of Vzz. These counts move charge from anions to cations, so they compare only between sites with like neighbours, and to about 0.03 electron. A positive imbalance makes Vzz more positive, but uneven p orbitals, which aren't counted, often outweigh it.", "At Co, Rh1, Rh2, Rh3, Rh4, Rh5 and Rh6, a coarser mesh of k-points may change the gradient by up to a quarter, or by 0.04 × 10²¹ V/m² where it is small.", "Where the asymmetry is near 1, Vzz's sign and axis say little."]}, "run_times": {"this_property": ["r²SCAN single point with electric field gradients, 2 runs (20 atoms, spin-polarised): 2.3 min (700 k-points) and 4.3 min (336 k-points) on 16 vCPUs.", "r²SCAN single point (20 atoms, 336 k-points, spin-polarised): 5.2 min on 16 vCPUs (Intel Xeon).", "Together these used 3.1 vCPU-hours."]}}